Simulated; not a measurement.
{"formula": "GeS2", "space_group": "I-42d", "property": "core-level binding energy in X-ray photoemission", "of": {"line": "Ge 3d5/2"}, "method": {"name": "HSE06 without the valence electrons' spin–orbit coupling, with a core electron taken out of one atom in a supercell of 48 atoms, and the valence electrons relaxed (ΔSCF)", "program": "dft", "known_error": "In our tests without moments, this calculation in HSE06 put 15 measured lines of elements past Ti too low by 0.4 to 2.8 eV, so only differences between one element's crystals should be set against measurements."}, "notes": ["The hole leaves the supercell charged. The DFT code adds 0.37 eV for its periodic images, with the electrons' permittivity of 5.2 to 5.5 that it gives in r²SCAN.", "Counted from the valence band's top, an energy tells as much of that top as of the atom's charge, and a spectrum that is counted from the Fermi level would lie higher.", "The energies are the calculation's own, with no measured line to set their scale. In the supercell, the DFT code's search for a lower state of the electrons was off. Satellites, vibrations and surfaces are left out.", "The remaining notes are on the crystal's structure and ground state.", "The measured crystal that matches it was made under high pressure, and may be only metastable at normal pressure.", "A real form can lie above another if it is made at high pressure or temperature. DFT can also misrank two forms, as r²SCAN puts rutile above anatase, and hcp Co above bcc.", "The gap in r²SCAN is typically 20 to 30% too narrow, by our tests."], "caution": "The crystal's structure or ground state is in some doubt; see the notes after the results.", "values": {"binding_energy_from_the_valence_band_top_eV": 29.13, "counted_from": "the valence band's top"}, "structure": {"cell": {"a": 5.676, "c": 9.021}, "sites": [["Ge", "4a", 0, 0, 0], ["S", "8d", 0.2282, 0.25, 0.125]], "relaxed_in": "r²SCAN", "starting_structure": "a measured one from the Crystallography Open Database"}, "ground_state": {"method": "r²SCAN", "program": "dft", "energy_above_hull_meV_per_atom": 7, "magnetic_order": "none"}, "notes_on_the_results": {"notes": ["The same calculation in plain r²SCAN gives 30.32 eV. Part of that difference is the core's own, and alike in all of the element's crystals.", "The remaining notes are on the crystal's structure and ground state.", "Its volume ends 6% larger than in the measured structure from which it began, which is beyond the usual error.", "The crystal lies 7 meV per atom above another structure of this formula, a measured one (COD 2106673) in space group P2_1/c, whose strongest bonds, judged by their lengths, form layers."]}, "run_times": {"this_property": ["HSE06 single point (6 atoms, 32 k-points): 8 s on 16 vCPUs (AMD EPYC).", "r²SCAN DFPT permittivity and Born charges with their ground state (6 atoms, 5×5×5 k-mesh, 6×6×6 k-mesh for the field's response in a reduced basis): 97 s on 4 vCPUs (Intel Xeon).", "pydefect, image-charge correction: 2 s on 4 vCPUs (Intel Xeon).", "HSE06 ΔSCF core-level binding energy from a ground state and a spin-polarised core-hole run (48 atoms, 4 k-points): 10 min on 32 vCPUs (AMD EPYC).", "r²SCAN single point (6 atoms, 32 k-points): 5 s on 4 vCPUs (Intel Xeon).", "r²SCAN ΔSCF core-level binding energy from a ground state and a spin-polarised core-hole run (48 atoms, 4 k-points): 29 s on 16 vCPUs (AMD EPYC).", "Together these used 5.7 vCPU-hours."]}}